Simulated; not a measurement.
{"formula": "Ag2MnV2Se6", "space_group": "C2/m", "property": "magnetic moments under pressure", "method": {"name": "r²SCAN, from cells of slightly less and more volume with the shape and atoms relaxed, at 0 K", "program": "dft", "known_error": "In our tests of r²SCAN on three strongly magnetic metals, the net moment's fall with pressure was within 12% of the measured one in two of them, but three times too small in YFe₂, and in 29 crystals whose d ln m/d ln V was 1 or more, another meta-GGA found no magnetic order in half, and typically differed by a factor of two in the rest."}, "notes": ["The remaining notes are on the crystal's structure and ground state.", "r²SCAN can give a metal moments that are too large, or that the real one lacks, and can choose the wrong order."], "caution": "Some of these results are doubtful; see the notes after them.", "values": {"log_moment_slope_with_log_volume": 0.07, "hydrostatic_bulk_modulus_GPa": 17.5}, "structure": {"cell": {"a": 6.406, "b": 10.834, "c": 7.405, "beta": 94.22}, "sites": [["Ag", "4g", 0, 0.141, 0], ["Mn", "2c", 0, 0, 0.5], ["V", "4h", 0, 0.3551, 0.5], ["Se", "4i", 0.3457, 0, 0.7074], ["Se", "8j", 0.1448, 0.1694, 0.3188]], "relaxed_in": "r²SCAN", "starting_structure": "a calculated one from the Alexandria database"}, "ground_state": {"method": "r²SCAN", "program": "dft", "energy_above_hull_meV_per_atom": 37, "magnetic_order": "ferromagnetic", "kind_of_order_is_decided_in_this_method": false}, "notes_on_the_results": {"notes": ["With 2% less and more volume (steps of 0.02 in ln V), and the shape and atoms relaxed, in the same magnetic order, the pressure changes by +0.32 and −0.38 GPa, which is a bulk modulus of 17.5 GPa. Each 1% of volume changes a by 0.13%, b by 0.13% and c by 0.93%, and the angles too.", "The integral of the spin density's size, which is 0.86 μB per atom, changes by −0.11% when squeezed and by +0.18% when stretched, so d ln m/d ln V is 0.07. The net moment doesn't change.", "Its elastic constants didn't settle whether the structure is mechanically stable, and these results are for it with its symmetry kept.", "The remaining notes are on the crystal's structure and ground state.", "The magnetic order is undecided, since the lowest states are too close to rank with confidence.", "The ground state's bands, in r²SCAN, touch or overlap only slightly, and that functional can close a real gap."]}, "run_times": {"this_property": ["r²SCAN relaxation in a fixed cell, 7 runs (11 atoms, 360 k-points, spin-polarised): from 64 s to 1.9 min (both of those: 5 steps) on 16 vCPUs (AMD EPYC), summing to 9.8 min."]}}